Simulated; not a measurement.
{"series": "X• + H₂ → X–H + H (X is the site's own atom), at the dangling bond that H162 leaves in a stack of Si₃N₄ on the polar faces of Al₀.₂₅Ga₀.₇₅N, and in stacks of the same bonding, by the channel's share of Al", "what_changes": "the channel's share of Al", "about": "These values are gathered from the members' own records, and the series may have further members that aren't given here. A pair of members is compared in the methods that have both. The methods disagree on it if two put it in opposite orders, each by more than any stated margin, and it's otherwise too close to tell if one is within that margin. Signs are counted likewise. A percentage is null where the mean size is within the margin. Agreement between methods doesn't show that they're right.", "quantities": [{"quantity": "the barrier from the start, in eV", "methods_and_checks": ["Plane-wave PAW DFT, with waves that fade out about a cutoff of 510 eV and end at 561, the one k-point (¼, ¼, ¼) and 0.01 eV of Gaussian smearing. A learned potential proposed each route, and r²SCAN and HSE06 each relaxed its ends and its elastic band, unless a member's note says otherwise. The other hybrids are single points on HSE06's path, and the other functionals on r²SCAN's. Each member has its own lowest route, so the partner atoms can differ, as well as what the series changes. A route has a start and an end. Each is this route's own local minimum, with the reactants or the products side by side, and their lowest form can lie well under it. A site alone was relaxed once from the clean stack's structure, with no search for lower forms. Against 10 measured activation energies of H₂'s reaction with dangling bonds and of the H's loss, with zero-point terms, HSE06 was 0.35 eV off on average (16% of their size). That missed our marks, but beat predicting no change between like cases. The others' mean misses were: HISS 0.36 eV (17%), r²SCAN 0.39 eV (18%). At the Si and Ge of a channel, its barriers counted from H₂ in the gas were on average 0.33 eV too low (21%), and its energies to free an H atom 0.48 eV too high (18%). Some of the measured barriers count from H₂ dissolved in the oxide, which could move that first error by 0.1 eV (6%) either way. Those are all in Si, SiGe, SiC or SiO₂, and no other material's, passivant's or step's energy was checked."], "members": [{"member": "0%: a dangling bond on N, backed by three Ga, with GaN", "note": "In HSE06 and r²SCAN the H that is given off ends bonded to N173, and not as a free atom. In r²SCAN the start lies under 0.03 eV below the top, and so is hardly a minimum. In r²SCAN another route's start, with the reactants placed otherwise, lies 0.08 eV under this one's, so the barrier from there is that much higher. In r²SCAN another route's end, with the products placed otherwise, lies 0.46 eV under this one's, so the barrier from there is that much higher.", "HSE06": 0.07, "HISS": 0.17, "LC-ωPBE": 0.19, "r²SCAN": 0.0, "r²SCAN+rVV10": 0.0, "RPBE": 0.0}, {"member": "25%: a dangling bond on N, backed by two Al and one Ga, with Al₀.₂₅Ga₀.₇₅N", "note": "In HSE06 and r²SCAN the H that is given off ends bonded to N173, and not as a free atom. In HSE06 and r²SCAN the start lies under 0.03 eV below the top, and so is hardly a minimum. In r²SCAN the start's H₂ is stretched, so it is bound to the site and not free.", "HSE06": 0.01, "HISS": 0.08, "LC-ωPBE": 0.07, "r²SCAN": 0.0, "r²SCAN+rVV10": 0.0, "RPBE": 0.0}], "agreement": {"margin": 0.05, "all methods": {"on_each_member's_sign": {"agree": 0, "disagree": 0, "too_close_to_tell": 2}, "on_each_pair's_order": {"agree": 0, "disagree": 0, "too_close_to_tell": 1}}, "HISS against HSE06": {"on_each_member's_sign": {"agree": 1, "disagree": 0, "too_close_to_tell": 1}, "on_each_pair's_order": {"agree": 1, "disagree": 0}, "mean_difference": 0.085, "mean_absolute_difference_as_percent_of_the_mean_size": null, "mean_absolute_difference_in_changes_between_members_as_percent_of_their_mean_size": 50.0}, "LC-ωPBE against HSE06": {"on_each_member's_sign": {"agree": 1, "disagree": 0, "too_close_to_tell": 1}, "on_each_pair's_order": {"agree": 1, "disagree": 0}, "mean_difference": 0.09, "mean_absolute_difference_as_percent_of_the_mean_size": null, "mean_absolute_difference_in_changes_between_members_as_percent_of_their_mean_size": 100.0}, "r²SCAN against HSE06": {"on_each_member's_sign": {"agree": 0, "disagree": 0, "too_close_to_tell": 2}, "on_each_pair's_order": {"agree": 0, "disagree": 0, "too_close_to_tell": 1}, "mean_difference": -0.04, "mean_absolute_difference_as_percent_of_the_mean_size": null, "mean_absolute_difference_in_changes_between_members_as_percent_of_their_mean_size": 100.0}, "r²SCAN+rVV10 against HSE06": {"on_each_member's_sign": {"agree": 0, "disagree": 0, "too_close_to_tell": 2}, "on_each_pair's_order": {"agree": 0, "disagree": 0, "too_close_to_tell": 1}, "mean_difference": -0.04, "mean_absolute_difference_as_percent_of_the_mean_size": null, "mean_absolute_difference_in_changes_between_members_as_percent_of_their_mean_size": 100.0}, "RPBE against HSE06": {"on_each_member's_sign": {"agree": 0, "disagree": 0, "too_close_to_tell": 2}, "on_each_pair's_order": {"agree": 0, "disagree": 0, "too_close_to_tell": 1}, "mean_difference": -0.04, "mean_absolute_difference_as_percent_of_the_mean_size": null, "mean_absolute_difference_in_changes_between_members_as_percent_of_their_mean_size": 100.0}}}, {"quantity": "the top's height over the separated reactants, with the site neutral, any molecule in the gas and any carrier at the band edge of the material that each member names, in eV", "methods_and_checks": ["Plane-wave PAW DFT, with waves that fade out about a cutoff of 510 eV and end at 561, the one k-point (¼, ¼, ¼) and 0.01 eV of Gaussian smearing. A learned potential proposed each route, and r²SCAN and HSE06 each relaxed its ends and its elastic band, unless a member's note says otherwise. The other hybrids are single points on HSE06's path, and the other functionals on r²SCAN's. Each member has its own lowest route, so the partner atoms can differ, as well as what the series changes. A route has a start and an end. Each is this route's own local minimum, with the reactants or the products side by side, and their lowest form can lie well under it. A site alone was relaxed once from the clean stack's structure, with no search for lower forms. Against 10 measured activation energies of H₂'s reaction with dangling bonds and of the H's loss, with zero-point terms, HSE06 was 0.35 eV off on average (16% of their size). That missed our marks, but beat predicting no change between like cases. The others' mean misses were: HISS 0.36 eV (17%), r²SCAN 0.39 eV (18%). At the Si and Ge of a channel, its barriers counted from H₂ in the gas were on average 0.33 eV too low (21%), and its energies to free an H atom 0.48 eV too high (18%). Some of the measured barriers count from H₂ dissolved in the oxide, which could move that first error by 0.1 eV (6%) either way. Those are all in Si, SiGe, SiC or SiO₂, and no other material's, passivant's or step's energy was checked."], "members": [{"member": "0%: a dangling bond on N, backed by three Ga, with GaN", "note": "In HSE06 and r²SCAN the H that is given off ends bonded to N173, and not as a free atom. In r²SCAN the start lies under 0.03 eV below the top, and so is hardly a minimum. In r²SCAN another route's start, with the reactants placed otherwise, lies 0.08 eV under this one's, so the barrier from there is that much higher. In r²SCAN another route's end, with the products placed otherwise, lies 0.46 eV under this one's, so the barrier from there is that much higher.", "HSE06": 0.43, "HISS": 0.45, "LC-ωPBE": 0.49, "r²SCAN": 0.36, "r²SCAN+rVV10": 0.24, "RPBE": 0.78}, {"member": "25%: a dangling bond on N, backed by two Al and one Ga, with Al₀.₂₅Ga₀.₇₅N", "note": "In HSE06 and r²SCAN the H that is given off ends bonded to N173, and not as a free atom. In HSE06 and r²SCAN the start lies under 0.03 eV below the top, and so is hardly a minimum. In r²SCAN the start's H₂ is stretched, so it is bound to the site and not free.", "HSE06": 0.41, "HISS": 0.43, "LC-ωPBE": 0.47, "r²SCAN": 0.35, "r²SCAN+rVV10": 0.23, "RPBE": 0.78}], "agreement": {"margin": 0.05, "all methods": {"on_each_member's_sign": {"agree": 2, "disagree": 0}, "on_each_pair's_order": {"agree": 0, "disagree": 0, "too_close_to_tell": 1}}, "HISS against HSE06": {"on_each_member's_sign": {"agree": 2, "disagree": 0}, "on_each_pair's_order": {"agree": 0, "disagree": 0, "too_close_to_tell": 1}, "mean_difference": 0.02, "mean_absolute_difference_as_percent_of_the_mean_size": 4.8, "mean_absolute_difference_in_changes_between_members_as_percent_of_their_mean_size": null}, "LC-ωPBE against HSE06": {"on_each_member's_sign": {"agree": 2, "disagree": 0}, "on_each_pair's_order": {"agree": 0, "disagree": 0, "too_close_to_tell": 1}, "mean_difference": 0.06, "mean_absolute_difference_as_percent_of_the_mean_size": 14.3, "mean_absolute_difference_in_changes_between_members_as_percent_of_their_mean_size": null}, "r²SCAN against HSE06": {"on_each_member's_sign": {"agree": 2, "disagree": 0}, "on_each_pair's_order": {"agree": 0, "disagree": 0, "too_close_to_tell": 1}, "mean_difference": -0.065, "mean_absolute_difference_as_percent_of_the_mean_size": 15.5, "mean_absolute_difference_in_changes_between_members_as_percent_of_their_mean_size": null}, "r²SCAN+rVV10 against HSE06": {"on_each_member's_sign": {"agree": 2, "disagree": 0}, "on_each_pair's_order": {"agree": 0, "disagree": 0, "too_close_to_tell": 1}, "mean_difference": -0.185, "mean_absolute_difference_as_percent_of_the_mean_size": 44.0, "mean_absolute_difference_in_changes_between_members_as_percent_of_their_mean_size": null}, "RPBE against HSE06": {"on_each_member's_sign": {"agree": 2, "disagree": 0}, "on_each_pair's_order": {"agree": 0, "disagree": 0, "too_close_to_tell": 1}, "mean_difference": 0.36, "mean_absolute_difference_as_percent_of_the_mean_size": 85.7, "mean_absolute_difference_in_changes_between_members_as_percent_of_their_mean_size": null}}}, {"quantity": "the reaction energy between the separated reactants and products, in eV", "methods_and_checks": ["Plane-wave PAW DFT, with waves that fade out about a cutoff of 510 eV and end at 561, the one k-point (¼, ¼, ¼) and 0.01 eV of Gaussian smearing. A learned potential proposed each route, and r²SCAN and HSE06 each relaxed its ends and its elastic band, unless a member's note says otherwise. The other hybrids are single points on HSE06's path, and the other functionals on r²SCAN's. Each member has its own lowest route, so the partner atoms can differ, as well as what the series changes. A route has a start and an end. Each is this route's own local minimum, with the reactants or the products side by side, and their lowest form can lie well under it. A site alone was relaxed once from the clean stack's structure, with no search for lower forms. Against 10 measured activation energies of H₂'s reaction with dangling bonds and of the H's loss, with zero-point terms, HSE06 was 0.35 eV off on average (16% of their size). That missed our marks, but beat predicting no change between like cases. The others' mean misses were: HISS 0.36 eV (17%), r²SCAN 0.39 eV (18%). At the Si and Ge of a channel, its barriers counted from H₂ in the gas were on average 0.33 eV too low (21%), and its energies to free an H atom 0.48 eV too high (18%). Some of the measured barriers count from H₂ dissolved in the oxide, which could move that first error by 0.1 eV (6%) either way. Those are all in Si, SiGe, SiC or SiO₂, and no other material's, passivant's or step's energy was checked."], "members": [{"member": "0%: a dangling bond on N, backed by three Ga, with GaN", "note": "In HSE06 and r²SCAN the H that is given off ends bonded to N173, and not as a free atom. In r²SCAN the start lies under 0.03 eV below the top, and so is hardly a minimum. In r²SCAN another route's start, with the reactants placed otherwise, lies 0.08 eV under this one's, so the barrier from there is that much higher. In r²SCAN another route's end, with the products placed otherwise, lies 0.46 eV under this one's, so the barrier from there is that much higher.", "HSE06": -0.32, "HISS": -0.36, "LC-ωPBE": -0.42, "r²SCAN": -0.1, "r²SCAN+rVV10": -0.14, "RPBE": 0.05}, {"member": "25%: a dangling bond on N, backed by two Al and one Ga, with Al₀.₂₅Ga₀.₇₅N", "note": "In HSE06 and r²SCAN the H that is given off ends bonded to N173, and not as a free atom. In HSE06 and r²SCAN the start lies under 0.03 eV below the top, and so is hardly a minimum. In r²SCAN the start's H₂ is stretched, so it is bound to the site and not free.", "HSE06": -0.3, "HISS": -0.34, "LC-ωPBE": -0.41, "r²SCAN": -0.07, "r²SCAN+rVV10": -0.11, "RPBE": 0.11}], "agreement": {"margin": 0.05, "all methods": {"on_each_member's_sign": {"agree": 0, "disagree": 1, "too_close_to_tell": 1}, "on_each_pair's_order": {"agree": 0, "disagree": 0, "too_close_to_tell": 1}}, "HISS against HSE06": {"on_each_member's_sign": {"agree": 2, "disagree": 0}, "on_each_pair's_order": {"agree": 0, "disagree": 0, "too_close_to_tell": 1}, "mean_difference": -0.04, "mean_absolute_difference_as_percent_of_the_mean_size": 12.9, "mean_absolute_difference_in_changes_between_members_as_percent_of_their_mean_size": null}, "LC-ωPBE against HSE06": {"on_each_member's_sign": {"agree": 2, "disagree": 0}, "on_each_pair's_order": {"agree": 0, "disagree": 0, "too_close_to_tell": 1}, "mean_difference": -0.105, "mean_absolute_difference_as_percent_of_the_mean_size": 33.9, "mean_absolute_difference_in_changes_between_members_as_percent_of_their_mean_size": null}, "r²SCAN against HSE06": {"on_each_member's_sign": {"agree": 2, "disagree": 0}, "on_each_pair's_order": {"agree": 0, "disagree": 0, "too_close_to_tell": 1}, "mean_difference": 0.225, "mean_absolute_difference_as_percent_of_the_mean_size": 72.6, "mean_absolute_difference_in_changes_between_members_as_percent_of_their_mean_size": null}, "r²SCAN+rVV10 against HSE06": {"on_each_member's_sign": {"agree": 2, "disagree": 0}, "on_each_pair's_order": {"agree": 0, "disagree": 0, "too_close_to_tell": 1}, "mean_difference": 0.185, "mean_absolute_difference_as_percent_of_the_mean_size": 59.7, "mean_absolute_difference_in_changes_between_members_as_percent_of_their_mean_size": null}, "RPBE against HSE06": {"on_each_member's_sign": {"agree": 0, "disagree": 1, "too_close_to_tell": 1}, "on_each_pair's_order": {"agree": 0, "disagree": 0, "too_close_to_tell": 1}, "mean_difference": 0.39, "mean_absolute_difference_as_percent_of_the_mean_size": 125.8, "mean_absolute_difference_in_changes_between_members_as_percent_of_their_mean_size": null}}}]}